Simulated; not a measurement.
{"formula": "CaMg2", "space_group": "P6_3/mmc", "property": "relaxed structure and ground state", "method": {"name": "r²SCAN+D4", "program": "dft", "in_general": "The crystal is relaxed with density functional theory in a plane-wave PAW code, using r²SCAN+D4, with spin. That is r²SCAN, a meta-GGA functional, with the D4 correction for dispersion forces. DFT starts from a learned potential's guess (PET-MAD or PET-OMat) where that lies near the starting structure, and from the starting structure too where the guess goes far. A few collinear magnetic orders are tried wherever a moment survives, and the relaxation keeps the starting symmetry unless such an order lowers it. All this is at 0 K, for perfectly ordered crystals, without zero-point energy, spin–orbit coupling or a Hubbard U. D4 adds an attraction between pairs of atoms, whose strength goes by their elements, their numbers of neighbours and their estimated charges, and a term for triples. For many elements the pairs' strength can change abruptly with the number of neighbours, which put steps of up to 40 meV per atom in the energies of their measured crystals as we scaled the cells. Such steps turned up with Be, Na, Mg, K, Ca, Cr, Mn, Fe, Co, Ni, Rb, Sr, Tc, Ru, Pd, In, Sn, Cs, Ba, Eu, Re, Os, Tl and Pb, though seldom with some of them. Smaller ones, of up to about 7 meV per atom, also turned up with some of the other elements, most often Mo and W."}, "notes": ["The dispersion term of r²SCAN+D4 can change abruptly with an atom's number of neighbours. As we scaled measured crystals' cells, this put steps of up to 29 meV per atom in the energies of some with Mg, and of up to 25 meV per atom in the energies of some with Ca. We didn't check this crystal or its elements' references for such a step. One could make its cell and energy wrong."], "values": {"volume_Å3_per_atom": 28.31, "density_g_per_cm3": 1.73, "formation_energy_eV_per_atom": -0.136, "band_gap_eV": 0.0, "magnetic_order": "none"}, "structure": {"cell": {"a": 6.235, "c": 10.089}, "sites": [["Ca", "4f", "1/3", "2/3", 0.0617], ["Mg", "2a", 0, 0, 0], ["Mg", "6h", 0.8315, 0.663, 0.25]], "relaxed_in": "r²SCAN+D4", "starting_structure": "a measured one from the Crystallography Open Database", "before_relaxation": {"space_group": "P6_3/mmc", "cell": {"a": 6.261, "c": 10.157}, "sites": [["Ca", "4f", "1/3", "2/3", 0.0619], ["Mg", "2a", 0, 0, 0], ["Mg", "6h", 0.8313, 0.6626, 0.25]]}}, "measured": ["Measured at an unlisted temperature: a = 6.261 Å and c = 10.157 Å (Amerioun et al., Inorganic Chemistry, 2003; COD 4313238). The relaxed volume is 1.5% smaller. In the measured cell, the relaxed fractional coordinates put every atom within 0.01 Å of its measured place."], "notes_on_the_results": {"notes": ["Relaxed CaMg₂: space group P6_3/mmc, 12 atoms in the primitive cell, 28.31 Å³ per atom, 1.73 g/cm³", "Neighbours: Ca has 12 Mg (3 at 3.61 and 9 at 3.65 Å) and 4 Ca (1 at 3.80 and 3 at 3.81 Å). Mg1 has 6 Mg at 3.11 Å and 6 Ca at 3.65 Å [icosahedron]. Mg2 has 6 Mg (2 at 3.08, 2 at 3.11 and 2 at 3.15 Å) and 6 Ca (2 at 3.61 and 4 at 3.65 Å) [icosahedron].", "Formation energy: −0.136 eV per atom, from fcc Ca (space group Fm-3m) and hcp Mg (space group P6_3/mmc).", "Magnetism: no moments. No lower state came from starting with parallel or opposed spins.", "Band gap (r²SCAN+D4): none, so it is a metal. The density of states at the Fermi level, averaged over about 0.1 eV, is 0.57 per eV per atom."]}, "run_times": {"this_calculation": ["r²SCAN+D4 single point, 8 runs (12 atoms): from 6 s (144 k-points, light settings) to 22 s (144 k-points, spin-polarised, light settings) on 4 vCPUs (AMD EPYC), summing to 1.7 min.", "r²SCAN+D4 single point, 2 runs (24 atoms, 72 k-points, spin-polarised, light settings): 11 to 12 s each on 16 vCPUs (AMD EPYC).", "r²SCAN+D4 relaxation, 2 runs (12 atoms): 8 s (320 k-points, 6 steps) and 14 s (144 k-points, 5 steps) on 16 vCPUs (AMD EPYC).", "r²SCAN+D4 single point with band energies (12 atoms, 196 k-points, bands at 88 k-points): 13 s on 16 vCPUs (AMD EPYC).", "Together these used 22 vCPU-minutes."]}}